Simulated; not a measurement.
{"step": "Co(Cp)* → Co(cyclo[CCHCHCHCH])* + H*", "abbreviations": {"Cp": "cyclopentadienyl, C5H5"}, "face": "CoAl(110)", "about": "Part of a network of reactions for the thermal atomic layer deposition of CoAl on itself. The slab was cut from the crystal at rev-vdW-DF2's lattice (a = 2.839 Å), and is 6.2 Å thick, with its lowest 50% of atoms held and Al and Co outermost. It's the face that NiAl and RhAl have lowest in rev-vdW-DF2, and its surface energy is 5% above that of CoAl's own lowest, (210), at the middle of the film's range of chemical potentials. In rev-vdW-DF2's tests of this slab with Cl, CO and an adatom, a finer k-mesh than the energies' moved an energy of adsorption by up to 0.02 eV (0.8%), a wider cell (where the site was the same) by 0.006 eV (0.3%), and more held layers by 0.04 eV (1.9%), where the percentages are of those energies' mean size. The clean slab has no moment in rev-vdW-DF2, but r²SCAN+rVV10 has a magnetic state that is 41 meV an atom lower, which isn't used.", "method": "Plane-wave PAW DFT in our DFT code. rev-vdW-DF2 made the structures and vibrations, from starts that learned potentials proposed, and r²SCAN+rVV10, optB88-vdW and RPBE are single points on those structures. optB88-vdW is close kin to rev-vdW-DF2, so their agreement shows little, and RPBE has no dispersion, so it binds large fragments too weakly. A star marks what is adsorbed. Each fragment is alone in its cell on a clean face, where a film that grows is crowded and rough. Energies are electronic, with no zero-point energy unless they say so. The slab is Al32Co32, with its lowest 32 atoms held, in a cell of 0.91 nm² by 22.5 Å, with a dipole correction. Its k-mesh is 2×2 shifted for structures and 3×3 shifted for energies, which are extrapolated from a Gaussian smearing of 0.2 eV. Each energy had a search for lower electronic states. rev-vdW-DF2's also tested for a magnet, and the other methods have spin only where it found one. Wavenumbers are with the slab held still, so by the reduced mass the stretch of a bond to one of its atoms is too low, by up to about half where that atom is much the lighter. Reactants and products are each at their lowest found, and apart, from runs that aren't among those timed here. Atoms count as bonded within 1.22 times the sum of their covalent radii plus 0.1 Å, and hollows of different stacking aren't told apart.", "search": "The learned potential PET-MAD began 18 scans and 40 guesses with the bonds half made, and refined the lowest, which it also tried at 24 other places. Another learned potential climbed from 32 copies of the lowest tops. DFT tried 4 of the lowest paths, and a lower one may exist. Moves between sites and conformers are taken to be faster than the step. One calculator jumped between all these structures, which is the likely cause of any warning on its trajectory's energy.", "known_errors": ["Against 15 barriers of small molecules on Ru, Rh, Ir and NiAl, derived from measurements (three are those of functionals that match molecular beams, one of them RPBE), the mean absolute error was 0.41 eV (46% of the mean size) in rev-vdW-DF2, 0.50 (55%) in r²SCAN+rVV10, 0.35 (39%) in optB88-vdW and 0.16 (18%) in RPBE. On average rev-vdW-DF2 put the 7 from the gas 0.56 eV (77%) too low, the 5 splittings on the surface 0.29 eV (31%) too low and the 3 recombinations 0.28 eV (22%) too high. In rev-vdW-DF2, 29 differences between them of over 0.2 eV (0.87 on average) were 58% off, and 86% had the right sign. So rev-vdW-DF2 missed our pass mark (0.2 eV and 25%, with differences under 50% off and 85% right in sign). RPBE met it. Trends between faces are barely tested. No measured case had a halogen, a precursor or a large ligand, or was on Mo or a silicide.", "In all 26 whole reactions that were checked against tabulated enthalpies (of metal halides, carbonyls and RuO₄), all four methods put the way from the gaseous precursor to the film too far uphill, by a mean 1.6 to 1.9 eV a molecule (47% to 57% of the mean size). Their spread doesn't show this error, and how it's shared among the steps is unknown.", "A random 162 steps were searched again on PET-MAD alone, about three times as hard and from another seed. In rev-vdW-DF2 its top was over 0.1 eV lower (about 14% of a typical barrier) in 24, and that much higher in 11. Only 10 of the lower ones were converged saddles that lead to the products, and those were at most 0.5 eV lower.", "As a test of the program alone, VASP made r²SCAN+rVV10 single points on the same structures for 1099 steps of smaller fragments without spin. Its barriers differed from our DFT code's by a mean 0.004 eV (0.6% of their mean size), and by at most 0.03."], "outcome": "The top is a saddle that was converged on DFT's forces, with a negative curvature along its mode. DFT relaxations from its two sides gave the structures before and after it. Those could stop at 0.05 eV/Å, so either may be a shelf and no true minimum.", "top_above_the_reactants_eV": {"rev-vdW-DF2": 1.04, "r²SCAN+rVV10": 1.01, "optB88-vdW": 1.2, "RPBE": 1.37, "range": "0.36 eV, 31% of their mean size (0.19 eV without RPBE)"}, "reaction_energy_eV": {"rev-vdW-DF2": 0.32, "r²SCAN+rVV10": 0.18, "optB88-vdW": 0.46, "RPBE": 0.63, "range": "0.45 eV, 113% of their mean size (0.28 eV without RPBE)", "signs": "agree"}, "rates": {"about": "By transition-state theory, at kT/h over the highest in free energy of the top and the two sides, with no tunnelling, diffusion or count of equivalent paths. Where two fragments meet, a constant is per site, and is to be multiplied by both coverages. The adsorbate's atoms vibrate harmonically on a rigid slab, with imaginary modes and those under 50 cm⁻¹ raised to that, which understates the entropy of what is loosely bound.", "°C": [200, 300, 400], "forward": {"rev-vdW-DF2_zero_point_change_to_the_top_eV": -0.18, "rev-vdW-DF2_prefactor_over_the_top_at_300_°C_per_s": "8.1e+11", "log10_rate_constant_per_s": {"rev-vdW-DF2": [2.7, 4.3, 5.5], "r²SCAN+rVV10": [3.0, 4.6, 5.7], "optB88-vdW": [1.0, 2.9, 4.3], "RPBE": [-0.8, 1.4, 3.0], "range": [3.8, 3.2, 2.7], "range_without_RPBE": [2.0, 1.7, 1.4]}}, "backward": {"rev-vdW-DF2_zero_point_change_to_the_top_eV": -0.03, "rev-vdW-DF2_prefactor_over_the_top_at_300_°C_per_s": "6.3e+12", "log10_rate_constant_per_s": {"rev-vdW-DF2": [5.4, 6.8, 7.7], "r²SCAN+rVV10": [4.3, 5.8, 6.9], "optB88-vdW": [5.3, 6.6, 7.6], "RPBE": [5.3, 6.6, 7.6], "range": [1.1, 1.0, 0.8], "range_without_RPBE": [1.1, 1.0, 0.8]}}}, "in_rev-vdW-DF2": {"apart": {"Co(Cp)*": "Co to 2 Al and 2 Co", "Co(cyclo[CCHCHCHCH])*": "Co to 2 Al and 2 Co; C to 1 Co", "H*": "H to 2 Co"}, "along_the_path": {"before": {"eV_against_the_top_on_the_structures_mesh": -1.07, "parting_C8–H9_Å": 1.09, "bonded": "Co to 2 Al and 2 Co"}, "top": {"eV_against_the_top_on_the_structures_mesh": 0.0, "parting_C8–H9_Å": 1.55, "bonded": "Co to 2 Al and 2 Co; C to 1 Co; H to 1 Co"}, "after": {"eV_against_the_top_on_the_structures_mesh": -0.19, "parting_C8–H9_Å": 2.13, "bonded": "Co to 2 Al and 2 Co; C to 1 Co; H to 2 Co"}}, "at_the_top": {"bonds_to_the_slab_Å": {"Co1–Co(s)": [2.19, 2.51], "Co1–Al(s)": [2.54, 2.54], "C8–Co(s)": [1.96], "H9–Co(s)": [1.6]}, "own_bonds_Å": {"Co1–C2": 2.13, "Co1–C4": 2.13, "C2–C4": 1.43, "Co1–C6": 2.08, "C4–C6": 1.42, "Co1–C8": 1.95, "C6–C8": 1.46, "Co1–C10": 2.08, "C2–C10": 1.42, "C8–C10": 1.46}, "bader_charge_e": -0.72, "bader_charges_e": {"Co1": -0.21, "C2": -0.09, "C4": -0.1, "C6": -0.12, "C8": -0.27, "C10": -0.12}, "work_function_eV": {"clean": 5.0, "with_it": 4.19}, "d_band_centre_of_the_bonded_atoms_when_clean_eV": -0.72, "moment_of_the_cell_μB": 1.0, "largest_move_of_a_slab_atom_Å": 0.37, "wavenumbers_cm-1": "948i 74 117 121 161 183 265 335 338 439 440 546 613 781 785 796 814 853 872 982 1024 1040 1097 1158 1262 1300 1374 1379 1491 3095 3096 3133 3145", "structure_Å": "Co1 0.00 0.00 1.57; C2 -0.75 0.18 3.55; H3 -0.88 1.11 4.11; C4 0.42 -0.65 3.55; H5 1.33 -0.46 4.11; C6 0.19 -1.75 2.68; H7 0.88 -2.57 2.49; C8 -1.09 -1.54 2.03; H9 -1.84 -2.60 1.17; C10 -1.71 -0.40 2.68; H11 -2.72 -0.02 2.49; Al(s) -1.81 0.88 0.01; Al(s) 1.43 -1.41 0.01; Co(s) 0.75 1.06 -0.19; Co(s) -1.17 -1.65 0.08"}}, "doubts": ["Some of these results are doubtful; see the notes after them."], "notes_on_the_results": {"doubts": ["Co(Cp)* has a moment, but r²SCAN+rVV10 would make the whole slab a magnet. So that method ran without spin, and its energy includes rev-vdW-DF2's change with spin, of -0.06 eV.", "Co(Cp)* has a moment in RPBE that differs from rev-vdW-DF2's by over 2 μB, so that energy may include the slab's own magnetism.", "Co(cyclo[CCHCHCHCH])* has a moment, but r²SCAN+rVV10 would make the whole slab a magnet. So that method ran without spin, and its energy includes rev-vdW-DF2's change with spin, of -0.00 eV.", "The top has a moment, but r²SCAN+rVV10 would make the whole slab a magnet. So that method ran without spin, and its energy includes rev-vdW-DF2's change with spin, of -0.03 eV.", "The top has a moment in RPBE that differs from rev-vdW-DF2's by over 2 μB, so that energy may include the slab's own magnetism."]}, "run_times": ["a search for a fragment's poses with the learned potential PET-MAD (75 atoms): 460 s on 16 vCPUs (AMD EPYC).", "a search for a step's saddles with the learned potential PET-MAD (75 atoms): 507 s on 16 vCPUs (AMD EPYC).", "rev-vdW-DF2 search for a saddle and its ends in our DFT code, with the learned potential PET-MAD choosing the steps, 2 runs (75 atoms): 925 to 990 s each on 16 vCPUs (AMD EPYC).", "rev-vdW-DF2 relaxation of a slab in our DFT code (64 atoms): 17 s on 16 vCPUs (AMD EPYC).", "rev-vdW-DF2 single point on a slab in our DFT code, with a search for lower electronic states, 4 runs (64 to 75 atoms): 11 to 510 s each on 16 vCPUs (AMD EPYC).", "r²SCAN+rVV10 single point on a slab in our DFT code, with a search for lower electronic states, 2 runs (64 to 75 atoms): 62 to 92 s each on 16 vCPUs (AMD EPYC).", "optB88-vdW single point on a slab in our DFT code, with a search for lower electronic states, 2 runs (64 to 75 atoms): 23 to 418 s each on 16 vCPUs (AMD EPYC).", "RPBE single point on a slab in our DFT code, with a search for lower electronic states, 2 runs (64 to 75 atoms): 15 to 649 s each on 16 vCPUs (AMD EPYC).", "searches for saddles and their ends with a learned potential, and not DFT (75 atoms): 18 s on one shared H100.", "rev-vdW-DF2 force constants of an adsorbate by finite differences in our DFT code, 2 runs (75 atoms): 541 to 824 s each on 16 vCPUs (AMD EPYC)."]}